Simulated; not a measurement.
{"formula": "Mo2Pd9Cu", "space_group": "P4/mmm", "property": "Bader charges", "method": {"name": "r²SCAN, with Bader's analysis of the density", "program": "our DFT code", "known_error": "In our tests on over 100 crystals, our DFT code's and VASP's mean charges of an element differed by 0.01 e in the median, and by about 0.3 e at most, in perchlorates, where our DFT code's match a calculation with all the electrons."}, "notes": ["Sites are numbered by element in the order of the structure's list, and are given only where an element's atoms differ by 0.05 e or more.", "A Bader charge is not an oxidation state: in a salt it's usually smaller, and in an alloy it also counts how the atoms share the space.", "Our own script averages the atoms' charges, and gives any maximum of the density on a bond between two like atoms of a non-metal or metalloid to those atoms.", "Electrons between the atoms, as in an electride, count as an atom's unless the density has a maximum there.", "The remaining notes are on the crystal's structure and ground state.", "r²SCAN can give a metal moments that are too large, or that the real one lacks, and can choose the wrong order."], "structure": {"cell": {"a": 3.886, "c": 11.685}, "sites": [["Mo", "2g", 0, 0, 0.3235], ["Pd", "1c", 0.5, 0.5, 0], ["Pd", "2e", 0, 0.5, 0.5], ["Pd", "2h", 0.5, 0.5, 0.3347], ["Pd", "4i", 0, 0.5, 0.168], ["Cu", "1a", 0, 0, 0]], "relaxed_in": "r²SCAN", "starting_structure": "a calculated one from the Alexandria database"}, "values": {"mean_charges_e": {"Mo": 1.05, "Pd": -0.26, "Cu": 0.24}, "charges_of_unlike_sites_e": {"Pd1": -0.17, "Pd2": -0.31, "Pd3": -0.31, "Pd4": -0.23}, "mean_basin_volumes_Å3": {"Mo": 13.5, "Pd": 15.3, "Cu": 11.9}}, "ground_state": {"method": "r²SCAN", "program": "our DFT code", "energy_above_hull_meV_per_atom": 59, "magnetic_order": "antiferromagnetic"}, "run_times": {"this_property": ["Our DFT code, r²SCAN single point with Bader charges (24 atoms, 324 k-points, spin-polarised): 2.3 min on 16 vCPUs (Intel Xeon)."]}}